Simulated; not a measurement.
{"material": "amorphous SiO₂/largely crystalline HfO₂ with an oxide layer of Be", "family": "dipole layers between amorphous silica and largely crystalline hafnia", "design": {"dopant": "Be", "codopant": null, "share": 50}, "added_cations_1e14_per_cm2": {"Be": 7.26}, "method": "Learned potentials made this structure. NEP89 quenched the two films, and PET-MAD relaxed them, and then, with every mass set to 25 u, melted the middle of the stack at 5000 K, held it at 3200 K for 4.5 ps, cooled it to 1400 K in 9 ps and then to 100 K, and relaxed it. r²SCAN at 500 eV (PAW, Γ point, dipole correction) then relaxed it for up to 12 steps, towards 0.12 eV/Å. Atoms tagged 0 stayed where the potentials put them, and those tagged 2 moved as one body. The undoped stacks' and crystalline oxides' values were calculated beforehand in the DFT code, with the same PAW files. A threshold shift is the vacuum step of a blank, which is the same stack with a layer of HfO₂, less this stack's.", "check_against_measurements": "This method missed its check: for six elements, differences between mean shifts were 0.32 V off, where 0.25 was allowed and predicting no change gives 0.44. That supports a large change's direction, and not its size. The other quantities are unchecked. No measured shift was compared for Be.", "limits": "There is no silicon channel, gate metal or fixed charge, and the layer was put at the interface by hand. The potentials have no explicit long-range electrostatics. PET-MAD's energies favour large dipoles more than r²SCAN's do, so it probably exaggerates differences between layers. The slab's free faces can set its gap. The melt's height is fixed by an assumed volume for each oxide, which the added thickness mostly repeats.", "note": "This is one small glass. Its step scatters from glass to glass by 0.6 to 1.2 V, depending on the layer, so only the mean of many is a prediction. A state's shares are as the DFT code divides it among the atoms, and another division would give other shares.", "zero_of_the_shifts": "The blank only adds HfO₂ to HfO₂, which should shift nothing, yet its vacuum step lies 0.26 ± 0.05 V from that of the stack with no layer, for an unknown cause. So the zero of these shifts is unsure by about that much, and those from the blank were mostly more negative than the measured ones.", "threshold_shift_of_all_cells_V": {"mean": 0.151, "standard_error": 0.078, "cells": 127, "mean_from_the_stack_with_no_layer": 0.411}, "r2SCAN": {"vacuum_step_hafnia_less_silica_eV": -2.077, "slab_gap_eV": 4.29, "highest_filled_state_shares": {"O": 0.95, "Si": 0.0, "Hf": 0.05, "Be": 0.0}, "lowest_empty_state_shares": {"O": 0.4, "Si": 0.0, "Hf": 0.59, "Be": 0.01}, "threshold_shift_V": 0.485, "largest_force_left_eV_per_angstrom": 0.054, "dopants": {"Be": {"effective_coordination_number": 3.17, "oxygen_bond_angstrom": 1.564, "share_of_its_oxygens_on_Si": 0.41, "share_of_its_oxygens_on_Hf": 0.65}}, "Si_O_Si_bridges": 41, "oxygens_on_one_Si": 14, "O_O_bonds": 0}, "structure_from_the_learned_potentials": {"cell_angstrom": [10.5, 10.5, 27.0], "elements": "O O O Si O Si O Si O O O Si Si O Si O Si O O Si O O O Si Si O O O Si Si O Si O Si O Si O Si O Si O O Si O Si O O O O Si O O O O O O O O O O Si O Si O Si O O O O O Si O O O O O Hf O Hf Hf Hf Hf O O O O Hf O O Hf O O Hf O O Hf O O Hf O O O Hf O O O O Hf O Hf Hf O O O Hf O Hf O Hf O Hf O O Hf O O O O O O O O O O Hf Hf O Hf O Hf O O Hf O O Be O O O Be O Be O Be Be Be Be O O Be", "tags": "0001011001011100000101101101110001101010100110110100101011000011010100011111211122112121222222122211211121212212221112121112222121121121221221121111111111111111", "positions_angstrom": [[5.747, 2.725, 7.406], [1.735, 3.892, 5.438], [0.318, 4.396, 7.584], [6.378, 2.884, 8.866], [6.294, 5.914, 7.267], [3.768, 3.621, 10.605], [2.61, 4.232, 9.609], [0.259, 4.372, 5.957], [9.318, 0.576, 5.176], [0.946, 6.225, 12.619], [5.131, 6.697, 5.171], [10.128, 8.949, 13.724], [1.088, 4.783, 9.07], [1.78, 0.235, 11.392], [8.843, 1.992, 5.836], [10.344, 5.91, 5.554], [7.461, 5.685, 8.368], [9.013, 8.357, 5.816], [1.593, 8.544, 7.54], [6.802, 10.412, 9.903], [6.5, 4.325, 5.216], [5.71, 9.278, 9.394], [10.172, 9.71, 12.295], [5.953, 2.95, 5.817], [1.653, 7.985, 9.071], [7.004, 8.281, 11.868], [3.918, 0.04, 8.403], [0.076, 4.249, 10.161], [9.91, 6.517, 12.219], [4.286, 8.981, 8.723], [9.634, 3.344, 5.346], [9.035, 6.769, 6.018], [1.346, 0.962, 8.208], [2.937, 1.013, 12.174], [6.931, 3.582, 12.428], [6.416, 5.857, 5.637], [0.663, 8.856, 9.98], [2.049, 9.017, 6.058], [6.948, 1.367, 9.148], [10.226, 0.905, 8.239], [7.243, 6.639, 9.686], [4.352, 7.884, 7.509], [3.193, 3.701, 6.166], [1.296, 6.411, 9.058], [7.888, 7.91, 10.528], [0.735, 9.336, 5.2], [3.151, 8.305, 9.669], [4.089, 4.427, 12.041], [9.304, 1.963, 7.405], [8.136, 2.631, 13.031], [8.743, 6.346, 7.591], [9.842, 10.011, 7.513], [4.122, 0.054, 12.72], [4.4, 3.028, 5.253], [9.356, 7.34, 10.954], [3.531, 5.275, 6.647], [5.216, 3.469, 9.845], [3.405, 2.133, 11.114], [7.236, 1.981, 5.501], [2.794, 10.474, 6.165], [9.833, 9.723, 5.912], [7.792, 6.409, 5.063], [0.369, 10.177, 10.862], [9.098, 5.102, 12.132], [3.943, 6.858, 6.273], [10.048, 0.719, 9.88], [7.516, 4.09, 8.686], [9.484, 7.429, 13.544], [2.828, 7.73, 5.46], [3.059, 2.506, 7.288], [2.815, 0.906, 7.518], [9.285, 2.51, 11.941], [2.57, 6.988, 15.9], [7.042, 2.518, 16.093], [5.573, 2.887, 18.277], [5.565, 6.517, 16.171], [0.347, 5.596, 21.507], [9.013, 7.824, 18.07], [9.091, 3.918, 16.167], [0.252, 1.439, 17.821], [2.098, 8.26, 20.402], [7.346, 5.597, 21.507], [4.019, 2.805, 16.163], [1.022, 8.552, 14.579], [7.347, 6.849, 19.923], [2.771, 0.625, 16.327], [9.096, 8.26, 20.405], [5.962, 0.149, 15.124], [7.344, 4.125, 20.119], [5.593, 3.009, 20.409], [0.345, 9.375, 20.119], [9.095, 4.449, 21.934], [7.348, 0.344, 21.513], [7.344, 1.598, 19.931], [7.116, 8.716, 16.519], [0.346, 0.344, 21.513], [5.601, 9.697, 21.934], [2.096, 4.447, 21.937], [5.466, 4.376, 16.32], [2.05, 2.356, 18.254], [7.349, 9.378, 20.116], [5.564, 7.839, 18.401], [5.978, 10.076, 13.109], [10.322, 5.417, 15.768], [5.591, 1.641, 21.885], [5.593, 0.327, 17.658], [2.094, 6.889, 21.875], [2.228, 2.498, 15.272], [5.596, 6.892, 21.877], [3.845, 5.596, 21.505], [7.204, 6.993, 17.678], [3.843, 4.123, 20.117], [9.094, 9.696, 21.937], [9.098, 1.639, 21.885], [2.243, 9.116, 16.289], [4.369, 8.786, 16.201], [1.222, 6.194, 14.656], [2.094, 1.637, 21.888], [9.076, 9.292, 16.704], [5.594, 4.451, 21.931], [3.93, 1.599, 17.784], [4.095, 5.035, 17.563], [6.488, 0.362, 11.389], [2.094, 3.006, 20.412], [0.346, 6.848, 19.922], [3.846, 6.849, 19.922], [2.099, 9.694, 21.932], [5.601, 8.161, 13.881], [9.098, 6.89, 21.879], [0.518, 10.052, 17.046], [2.382, 8.328, 18.129], [0.346, 1.596, 19.93], [7.502, 5.058, 16.925], [8.081, 9.363, 9.804], [9.094, 3.009, 20.411], [3.9, 6.969, 17.637], [3.843, 1.598, 19.93], [5.599, 8.26, 20.403], [0.344, 2.519, 16.092], [3.848, 0.344, 21.512], [3.851, 9.376, 20.119], [8.763, 0.39, 17.754], [7.152, 1.599, 17.886], [0.346, 4.124, 20.12], [2.332, 1.726, 13.528], [5.229, 7.78, 15.302], [8.728, 3.437, 14.343], [9.198, 9.724, 14.767], [4.984, 4.397, 14.332], [3.634, 4.427, 13.555], [9.116, 2.846, 18.099], [9.768, 3.803, 11.316], [7.402, 1.302, 13.617], [5.705, 9.754, 16.417], [7.585, 4.981, 12.271], [6.332, 7.316, 12.838], [5.649, 4.522, 12.871], [2.314, 4.426, 14.42], [6.449, 5.861, 12.653], [6.796, 1.407, 15.009]]}, "structure_after_r2SCAN": {"cell_angstrom": [10.5, 10.5, 27.0], "elements": "O O O Si O Si O Si O O O Si Si O Si O Si O O Si O O O Si Si O O O Si Si O Si O Si O Si O Si O Si O O Si O Si O O O O Si O O O O O O O O O O Si O Si O Si O O O O O Si O O O O O Hf O Hf Hf Hf Hf O O O O Hf O O Hf O O Hf O O Hf O O Hf O O O Hf O O O O Hf O Hf Hf O O O Hf O Hf O Hf O Hf O O Hf O O O O O O O O O O Hf Hf O Hf O Hf O O Hf O O Be O O O Be O Be O Be Be Be Be O O Be", "tags": "0001011001011100000101101101110001101010100110110100101011000011010100011111211122112121222222122211211121212212221112121112222121121121221221121111111111111111", "positions_angstrom": [[5.747, 2.725, 7.406], [1.735, 3.892, 5.438], [0.318, 4.396, 7.584], [6.349, 2.902, 8.861], [6.294, 5.914, 7.267], [3.629, 3.555, 10.436], [2.524, 4.215, 9.446], [0.259, 4.372, 5.957], [9.318, 0.576, 5.176], [0.668, 6.116, 12.398], [5.131, 6.697, 5.171], [9.629, 8.83, 13.493], [1.009, 4.787, 9.051], [1.576, 0.163, 11.466], [8.843, 1.992, 5.836], [10.344, 5.91, 5.554], [7.461, 5.685, 8.368], [9.013, 8.357, 5.816], [1.593, 8.544, 7.54], [6.742, 10.431, 9.855], [6.5, 4.325, 5.216], [5.656, 9.261, 9.412], [9.839, 9.661, 12.136], [5.953, 2.95, 5.817], [1.604, 7.978, 9.063], [6.913, 8.262, 11.79], [3.918, 0.04, 8.403], [0.009, 4.219, 10.146], [9.657, 6.403, 11.949], [4.241, 8.971, 8.72], [9.634, 3.344, 5.346], [9.035, 6.769, 6.018], [1.346, 0.962, 8.208], [2.801, 1.024, 12.018], [6.567, 3.572, 12.21], [6.416, 5.857, 5.637], [0.59, 8.858, 9.931], [2.049, 9.017, 6.058], [6.909, 1.389, 9.13], [10.226, 0.905, 8.239], [7.107, 6.646, 9.636], [4.352, 7.884, 7.509], [3.193, 3.701, 6.166], [1.215, 6.416, 9.077], [7.761, 7.94, 10.419], [0.735, 9.336, 5.2], [3.102, 8.296, 9.666], [3.786, 4.347, 11.883], [9.304, 1.963, 7.405], [7.786, 2.678, 12.862], [8.743, 6.346, 7.591], [9.842, 10.011, 7.513], [4.009, 0.099, 12.541], [4.4, 3.028, 5.253], [9.246, 7.352, 10.738], [3.531, 5.275, 6.647], [5.128, 3.477, 9.774], [3.225, 2.039, 10.835], [7.236, 1.981, 5.501], [2.794, 10.474, 6.165], [9.833, 9.723, 5.912], [7.792, 6.409, 5.063], [0.208, 10.141, 10.814], [8.724, 5.075, 11.789], [3.943, 6.858, 6.273], [9.977, 0.746, 9.853], [7.516, 4.09, 8.686], [9.176, 7.24, 13.316], [2.828, 7.73, 5.46], [3.059, 2.506, 7.288], [2.815, 0.906, 7.518], [8.975, 2.511, 11.818], [2.084, 7.012, 15.654], [6.499, 2.651, 15.878], [4.992, 2.904, 18.023], [5.01, 6.546, 15.945], [-0.27, 5.6, 21.235], [8.428, 7.881, 17.842], [8.595, 3.995, 15.98], [-0.342, 1.465, 17.53], [1.481, 8.265, 20.13], [6.729, 5.601, 21.235], [3.463, 2.858, 15.946], [0.481, 8.546, 14.418], [6.73, 6.853, 19.651], [2.211, 0.66, 16.08], [8.479, 8.264, 20.133], [5.557, 0.246, 14.977], [6.728, 4.129, 19.847], [4.976, 3.014, 20.137], [-0.272, 9.38, 19.847], [8.478, 4.453, 21.662], [6.731, 0.349, 21.241], [6.727, 1.603, 19.659], [6.544, 8.746, 16.299], [-0.271, 0.348, 21.241], [4.984, 9.702, 21.662], [1.479, 4.451, 21.664], [4.967, 4.4, 16.124], [1.447, 2.386, 17.992], [6.732, 9.382, 19.844], [4.962, 7.881, 18.138], [5.837, 10.07, 13.014], [9.88, 5.454, 15.633], [4.974, 1.645, 21.613], [4.986, 0.343, 17.449], [1.478, 6.893, 21.602], [1.729, 2.543, 15.022], [4.979, 6.896, 21.605], [3.228, 5.601, 21.233], [6.619, 7.034, 17.448], [3.226, 4.128, 19.845], [8.477, 9.7, 21.665], [8.481, 1.643, 21.613], [1.711, 9.144, 16.043], [3.837, 8.848, 15.894], [0.748, 6.189, 14.45], [1.477, 1.641, 21.616], [8.522, 9.277, 16.418], [4.977, 4.455, 21.659], [3.339, 1.626, 17.533], [3.563, 5.052, 17.349], [6.448, 0.373, 11.342], [1.477, 3.011, 20.14], [-0.271, 6.852, 19.65], [3.23, 6.854, 19.649], [1.482, 9.699, 21.66], [5.297, 8.163, 13.681], [8.482, 6.894, 21.607], [-0.059, 10.078, 16.748], [1.797, 8.35, 17.863], [-0.271, 1.601, 19.658], [6.99, 5.13, 16.712], [8.014, 9.387, 9.711], [8.477, 3.013, 20.138], [3.33, 6.968, 17.38], [3.226, 1.602, 19.658], [4.982, 8.265, 20.13], [-0.207, 2.538, 15.821], [3.231, 0.348, 21.24], [3.234, 9.381, 19.846], [8.167, 0.439, 17.338], [6.555, 1.602, 17.615], [-0.271, 4.128, 19.848], [2.224, 1.869, 13.303], [4.751, 7.817, 15.062], [8.284, 3.601, 14.134], [8.506, 9.494, 14.42], [4.584, 4.392, 14.141], [3.23, 4.376, 13.365], [8.544, 2.86, 17.866], [9.498, 3.761, 11.132], [7.112, 1.366, 13.542], [5.154, 9.801, 16.191], [7.202, 4.981, 11.986], [6.053, 7.319, 12.65], [5.277, 4.529, 12.691], [1.886, 4.454, 14.221], [6.073, 5.861, 12.416], [6.317, 1.535, 14.816]]}, "run_times": ["melt and quench of 2 cells with the learned potential PET-MAD, 64 runs (160 atoms): 2,552 to 5,423 s each on 4 vCPUs (AMD EPYC, Intel Xeon).", "r²SCAN relaxation, 127 runs (160 atoms): 100 to 763 s each on 16 vCPUs (AMD EPYC, Intel Xeon).", "HSE06 single point, 4 runs (160 atoms): 381 to 795 s each on 16 vCPUs (AMD EPYC, Intel Xeon)."]}